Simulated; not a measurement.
{"formula": "Sr8ZnSn2", "space_group": "C2/m", "property": "electric field gradients and quadrupole couplings", "method": {"name": "r²SCAN", "program": "dft", "known_error": "These runs use the DFT code's usual PAW data, as the ground state did."}, "notes": ["The gradients are for atoms at rest. Vzz is the tensor's principal value of largest size. A coupling is the size of eQVzz/h, for the isotope's tabulated quadrupole moment Q (Stone, IAEA, INDC(NDS)-0833, 2021). A site's number counts its element's sites in the structure's order.", "Spin–orbit coupling is left out, which can move the gradients at and beside Sn. In our tests it moved some heavy elements' by next to nothing, and Bi's in Bi₂Se₃ by over half.", "The gradients are those of the magnetic state, whose order, uneven filling of the orbitals or slight distortion can give a site a gradient or an asymmetry that the structure's symmetry forbids. Where it makes a site's atoms differ, the largest is given. An NQR line leaves out the hyperfine field of that order, which would split it.", "The remaining notes are on the crystal's structure and ground state.", "r²SCAN can give a metal moments that are too large, or that the real one lacks, and can choose the wrong order."], "caution": "Some of these results are doubtful; see the notes after them.", "structure": {"cell": {"a": 20.976, "b": 5.595, "c": 7.801, "beta": 104.55}, "sites": [["Sr", "4i", 0.0926, 0, 0.4414], ["Sr", "4i", 0.1593, 0, 0.9617], ["Sr", "4i", 0.289, 0, 0.6904], ["Sr", "4i", 0.4679, 0, 0.2049], ["Zn", "2a", 0, 0, 0], ["Sn", "4i", 0.3098, 0, 0.2776]], "relaxed_in": "r²SCAN", "starting_structure": "a calculated one from the Alexandria database"}, "values": {"sites": {"Sr1": {"Vzz_1e21_V_per_m2": -2.88, "asymmetry": 0.27, "isotope": "87Sr", "quadrupole_coupling_size_MHz": 21.3, "highest_NQR_line_MHz": 3.52}, "Sr2": {"Vzz_1e21_V_per_m2": -2.66, "asymmetry": 0.14, "isotope": "87Sr", "quadrupole_coupling_size_MHz": 19.6, "highest_NQR_line_MHz": 3.27}, "Sr3": {"Vzz_1e21_V_per_m2": 1.91, "asymmetry": 0.14, "isotope": "87Sr", "quadrupole_coupling_size_MHz": 14.1, "highest_NQR_line_MHz": 2.34}, "Sr4": {"Vzz_1e21_V_per_m2": 3.39, "asymmetry": 0.16, "isotope": "87Sr", "quadrupole_coupling_size_MHz": 25.0, "highest_NQR_line_MHz": 4.16}, "Zn": {"Vzz_1e21_V_per_m2": -1.65, "asymmetry": 0.53, "Vzz_axis": "at 61° to its shortest bond (to Sr)", "isotope": "67Zn", "quadrupole_coupling_size_MHz": 4.87, "highest_NQR_line_MHz": 1.39}, "Sn": {"Vzz_1e21_V_per_m2": 4.77, "asymmetry": 0.98}}}, "ground_state": {"method": "r²SCAN", "program": "dft", "energy_above_hull_meV_per_atom": null, "magnetic_order": "ferromagnetic"}, "notes_on_the_results": {"notes": ["At Sr1, Sr2, Sr3, Sr4 and Sn, a coarser mesh of k-points may change the gradient by up to a quarter, or by 0.04 × 10²¹ V/m² where it is small.", "Where the asymmetry is near 1, Vzz's sign and axis say little.", "The remaining notes are on the crystal's structure and ground state.", "We don't give the energy above the hull, which is in doubt."]}, "run_times": {"this_property": ["r²SCAN single point with electric field gradients (11 atoms, 480 k-points, spin-polarised): 3.8 min on 16 vCPUs (Intel Xeon).", "r²SCAN single point with electric field gradients on a coarser k-mesh as a check (11 atoms, 225 k-points, spin-polarised): 64 s on 16 vCPUs (Intel Xeon).", "Together these used 78 vCPU-minutes."]}}